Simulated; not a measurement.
{"formula": "Li4ZnTeO6", "space_group": "C2", "property": "Bader charges", "method": {"name": "r²SCAN, with Bader's analysis of the density", "program": "our DFT code", "known_error": "In our tests on over 100 crystals, our DFT code's and VASP's mean charges of an element differed by 0.01 e in the median, and by about 0.3 e at most, in perchlorates, where our DFT code's match a calculation with all the electrons."}, "notes": ["A Bader charge is not an oxidation state: in a salt it's usually smaller, and in an alloy it also counts how the atoms share the space.", "Our own script averages the atoms' charges, and gives any maximum of the density on a bond between two like atoms of a non-metal or metalloid to those atoms.", "The values leave out spin–orbit coupling.", "The remaining notes are on the crystal's structure and ground state.", "The gap in r²SCAN is typically 20 to 30% too narrow, by our tests."], "values": {"mean_charges_e": {"Li": 0.9, "Zn": 1.34, "Te": 3.38, "O": -1.39}, "mean_basin_volumes_Å3": {"Li": 3.0, "Zn": 8.6, "Te": 8.3, "O": 13.8}}, "structure": {"cell": {"a": 5.196, "b": 8.915, "c": 5.14, "beta": 110.51}, "sites": [["Li", "2a", 0, 0, 0], ["Li", "2a", 0, 0.3248, 0], ["Li", "2a", 0, 0.6633, 0], ["Li", "2b", 0, 0.1623, 0.5], ["Zn", "2b", 0, 0.8303, 0.5], ["Te", "2b", 0, 0.4959, 0.5], ["O", "4c", 0.2285, 0.4946, 0.2751], ["O", "4c", 0.2267, 0.6509, 0.7359], ["O", "4c", 0.2342, 0.3443, 0.7356]], "relaxed_in": "r²SCAN", "starting_structure": "a calculated one from the Open Quantum Materials Database"}, "ground_state": {"method": "r²SCAN", "program": "our DFT code", "energy_above_hull_meV_per_atom": 0, "magnetic_order": "none"}, "run_times": {"this_property": ["Our DFT code, r²SCAN single point with Bader charges (12 atoms, 392 k-points): 50 s on 4 vCPUs (Intel Xeon)."]}}